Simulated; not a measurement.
{"formula": "La4MgNi", "space_group": "F-43m", "property": "plasma frequency and Fermi velocity", "method": {"name": "r²SCAN", "program": "The DFT code and BoltzTraP2 26.3.1", "known_error": "In our tests on 28 metals, its plasma frequencies missed the measured ones by 13% in the median and were mostly too high, most of all in the magnets Fe and FeSn, at 1.7 and 2.6 times the measured."}, "notes": ["BoltzTraP2 interpolated the bands from 511 irreducible k-points. The sums over the Fermi surface are at 300 K, without spin–orbit coupling. The plasma frequency is Drude's, unscreened. All electrons are taken to have one mean free path λ, which isn't calculated. Correlations that make electrons heavier are left out."], "values": {"plasma_frequency_eV": 1.41, "rms_fermi_velocity_1e5_m_per_s": 1.58, "resistivity_times_mean_free_path_1e-16_ohm_m2": 42.9}, "structure": {"cell": {"a": 14.285}, "sites": [["La", "16e", 0.0946, 0.0946, 0.0946], ["La", "24f", 0.3119, 0, 0], ["La", "24g", 0.5598, 0.25, 0.25], ["Mg", "16e", 0.3277, 0.3277, 0.3277], ["Ni", "16e", 0.8921, 0.8921, 0.8921]], "relaxed_in": "r²SCAN", "starting_structure": "a calculated one from the Materials Project"}, "ground_state": {"method": "r²SCAN", "program": "dft", "energy_above_hull_meV_per_atom": 2, "magnetic_order": "none"}, "notes_on_the_results": {"notes": ["On their own k-mesh, these sums have 0.92 states per eV and atom at the Fermi level."]}, "run_times": {"this_property": ["r²SCAN single point with band energies, 11 runs (24 atoms, 4×4×4 k-mesh): from 19 s (bands at 10 k-points) to 4.3 min (bands at 511 k-points) on 16 vCPUs, summing to 27 min.", "BoltzTraP2, band interpolation and Boltzmann transport, 6 runs (24 atoms, 16 bands): from 3 s (10 irreducible k-points) to 12 s (511 irreducible k-points) on 4 vCPUs (Intel Xeon), summing to 31 s.", "Together these used 7.3 vCPU-hours."]}}